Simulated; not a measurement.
{"formula": "RbLi6OsO6", "space_group": "R-3m", "property": "magnetic ordering temperature, exchange couplings and magnons", "method": {"name": "r²SCAN fit to collinear orders' energies, with a classical Monte Carlo", "program": "The DFT code and UppASD 6.0.2", "known_error": "On insulators in our tests, it came within a quarter of the measured ordering temperature for 8 of 17, and was mostly too high."}, "notes": ["The couplings are from the energies of collinear orders, with the relaxed crystal held. 6 runs were made, in cells of up to 28 atoms. The k-meshes have 40 to 50 points.", "They are fitted to E = −Σ J e·e over pairs of unit vectors, so a positive J favours parallel spins. There are 3 couplings, out to 7.2 Å, which take in those of longer bonds. They have as many terms as there are energies, so nothing tests the fit.", "The magnons are from linear spin-wave theory without anisotropy.", "The Curie–Weiss temperature is much rougher than an ordering temperature, and can have the wrong sign where couplings compete.", "A coupling's neighbours are the number of such pairs that an atom of its first site has, on average.", "With the same couplings, quantum spins S would have mean-field and Curie–Weiss temperatures (S + 1)/S times as large as these classical ones.", "The values leave out spin–orbit coupling.", "The remaining notes are on the crystal's structure and ground state.", "With spin–orbit coupling a gap in r²SCAN is usually too narrow, so it needn't be nearer the real one than the gap without.", "The magnetic orders were compared without spin–orbit coupling, which is strong on Os, and can change which is lowest.", "r²SCAN can choose the wrong magnetic order, or give one to a crystal that really has none."], "caution": "The crystal's structure or ground state is in some doubt; see the notes after the results.", "structure": {"cell": {"a": 8.208, "c": 7.168}, "sites": [["Rb", "3a", 0, 0, 0], ["Li", "18g", 0.3401, 0, 0.5], ["Os", "3b", 0, 0, 0.5], ["O", "18h", 0.1175, 0.8825, 0.6534]], "relaxed_in": "r²SCAN", "starting_structure": "a calculated one, made by putting other elements into a structure from the Materials Project or the Crystallography Open Database and relaxing it with the learned potential PET-OMat"}, "values": {"neel_temperature_K": 31, "mean_field_temperature_K": 42, "curie_weiss_temperature_K": -37, "model_keeps_the_order": true, "magnon_bandwidth_meV": 7.6, "fastest_magnon_speed_km_per_s": 3.5, "mean_spins_with_what_they_induce_μB": {"Os": 3.0}, "chief_couplings": [{"pair": "Os–Os", "distance_Å": 5.31, "neighbours": 6, "spins": "opposed", "J_meV": -1.65}, {"pair": "Os–Os", "distance_Å": 6.73, "neighbours": 6, "spins": "parallel", "J_meV": 0.11}, {"pair": "Os–Os", "distance_Å": 7.17, "neighbours": 2, "spins": "opposed", "J_meV": -0.12}]}, "ground_state": {"method": "r²SCAN", "program": "dft", "energy_above_hull_meV_per_atom": 0, "magnetic_order": "antiferromagnetic"}, "notes_on_the_results": {"notes": ["All of one atom's couplings add up to: Os +10.8 meV. In such a sum each counts as positive where it favours this order. In the model, parallel spins lie 10 meV per spin above this order, with the structure held.", "In the model this order is stable against every small turn, so no spiral, canting or other order lies lower.", "The remaining notes are on the crystal's structure and ground state.", "Without a U, the gap in r²SCAN of a compound with moments on an open d shell can be several times too narrow."]}, "run_times": {"this_property": ["r²SCAN single point, 2 runs (28 atoms, 50 k-points, spin-polarised): 22 to 23 s each on 4 vCPUs (Intel Xeon).", "r²SCAN single point, 4 runs (28 atoms, spin-polarised): from 8 s (40 k-points) to 13 s (45 k-points) on 16 vCPUs (Intel Xeon), summing to 45 s.", "UppASD, classical Heisenberg Monte Carlo temperature scan with the model's ground state and spin waves (2 spins and 14 couplings per cell, supercells of some thousands of spins): 22 s on 16 vCPUs (AMD EPYC).", "Together these used 21 vCPU-minutes."]}}